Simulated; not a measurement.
{"material": "OsB₂ on GaN(000-1)", "family": "contacts to nitride semiconductors", "design": {"semiconductor": "GaN", "face": "(000-1)", "contact": "OsB2"}, "name": "OsB₂ on GaN(000-1)", "semiconductor": "GaN", "semiconductor_face": "(000-1)", "contact": "OsB2", "contact_structure": "relaxed from COD 1510804", "contact_space_group": "Pmmn", "spin": "none, so any magnetic order is left out", "terminating_element": null, "segregated_element": null, "method": "Periodic cells of alternating semiconductor and contact, each with two interfaces and its own orientation of the contact, which takes the strain. The learned potential PET-MAD chose each cell's endings and arrangement. Our DFT code then relaxed all but the semiconductor's middle in r²SCAN (PAW, 480 eV). A barrier joins r²SCAN's Fermi level to the bulk's HSE06 band edges through the electrostatic potential in that middle, with spin–orbit coupling in the valence edge. It is the named face's, and the interface energy is the mean of that face's and the opposite one's. The interface energy is against the bulk semiconductor and the strained contact, whose strain energy is the learned potential's, at the chemical potentials given, which are in the middle of any range that is left free, and against the pure element for any added atoms. That with no reservoir has each cell at the potentials that favour it least, of those that the two crystals allow. A relaxation has settled once its forces are under 0.12 eV/Å and the next step promises under 0.03 eV, or once they are under 0.35 eV/Å and two steps have gained under 0.03 eV.", "check_against_measurements": {"summary": "This method failed its comparison with measurements on such contacts. Against published electron barriers of 13 contacts on GaN and AlN, it was 1.16 eV off (root mean square), though studies of n-type and p-type layers differ by more than that among themselves. Within one study, the difference between two contacts was 1.00 eV off, which is worse than the 0.42 eV of predicting none. AlGaN₂, BN, most compounds and interface energies are unchecked. That comparison came before the search was made to favour stoichiometric faces, and a rerun of most of its cases was still worse than predicting none. The calculated gaps of GaN and AlN are 3.15 and 5.61 eV, against a measured 3.43 (Liu et al., MRS Proceedings) and 6.02 (Physical Review B 82, 075208, 2010). So these values are this method's, and aren't known to be a real contact's.", "properties": {}}, "notes": ["on this polar face the barrier is rough, as the potential's slope in the semiconductor's middle is followed in a straight line to the face", "every interface is clean and at 0 K; the search lets the outer 3 to 4 Å of each crystal mix, which for a reactive metal can take up most or all of the contact, as that may be only 11 Å thick", "the search is short and can miss the lowest arrangement, and the barriers have no image lowering or band bending", "the k-mesh is shifted to leave out the zone's centre, so states at a band's very edge aren't sampled; a negative barrier means that the Fermi level lies in the band, and its size is rough", "VASP supplied the band edges' small steps from the k-mesh to the true extrema, and the spin–orbit shift", "in choosing the cells, any more or less N than a stoichiometric face has was priced at whichever end of the semiconductor's range of chemical potentials favours it least", "the search could add or remove outer atoms, so the element that meets the contact needn't be the one that usually ends this face"], "caution": "Some of these results are doubtful; see the notes after them.", "electron_barrier_eV": 0.5, "hole_barrier_eV": 2.66, "hse06_band_gap_eV": 3.15, "interface_energy_J_per_m2": 2.11, "interface_energy_with_no_reservoir_J_per_m2": 2.36, "values_are": "means over the cells", "cells_without_a_result": 0, "barrier_standard_error_eV": 0.24, "barrier_standard_error_is": "from these cells' scatter", "chemical_potentials_against_the_elements_eV": {"Ga": -0.65, "N": -0.65, "Os": -0.35, "B": -0.17}, "cells": [{"contact_face": "(001)", "contact_strains_percent": [2.1, -4.0], "area_angstrom2": 26.4, "formula": "B23Ga24N26Os12", "electron_barrier_eV": 0.12, "hole_barrier_eV": 3.03, "interface_energy_J_per_m2": 1.79, "rough_electron_barrier_at_the_opposite_face_eV": 0.15, "k_mesh": [6, 6, 1], "largest_force_eV_per_angstrom": 0.069, "relaxation_settled": true, "thickest_mixed_layer_angstrom": 0.0, "contact_atoms": 35, "contact_atoms_over_3.6_angstrom_from_the_semiconductors": 22, "structure_from_the_learned_potential": {"lattice_angstrom": [[4.783, 2.761, 0.0], [-4.783, 2.761, 0.0], [-0.314, -2.573, 34.313]], "species": ["B", "B", "B", "B", "Os", "Os", "Os", "Os", "B", "B", "B", "B", "N", "N", "Ga", "Ga", "N", "Ga", "N", "N", "Ga", "Ga", "Ga", "N", "N", "N", "Ga", "Ga", "Ga", "N", "N", "N", "Ga", "Ga", "Ga", "N", "N", "N", "Ga", "Ga", "Ga", "N", "N", "N", "Ga", "Ga", "Ga", "N", "N", "N", "Ga", "Ga", "Ga", "N", "N", "N", "Ga", "Ga", "Ga", "N", "N", "N", "B", "B", "B", "Os", "Os", "Os", "Os", "B", "B", "B", "B", "B", "B", "B", "B", "Os", "Os", "Os", "Os", "B", "B", "B", "B"], "cartesian_positions_angstrom": [[-1.328, 3.367, -13.808], [1.05, 1.991, -13.818], [-0.401, 4.972, -13.807], [1.98, 3.602, -13.816], [-0.877, 1.405, -13.012], [-3.258, 2.803, -13.011], [1.505, 2.803, -11.831], [-0.848, 4.161, -11.787], [-2.738, 3.692, -10.901], [3.394, 3.27, -10.9], [-0.395, 2.295, -10.805], [0.994, 4.707, -10.808], [-0.921, 1.362, -9.879], [-3.242, 2.864, -9.878], [-3.228, 3.597, -8.132], [-1.543, 0.991, -8.13], [1.613, 2.747, -7.648], [-0.016, 3.688, -7.925], [-0.031, -0.017, -7.419], [-1.598, 2.791, -7.421], [-1.599, 2.765, -5.468], [-0.005, 0.001, -5.467], [1.61, 2.752, -5.541], [-3.192, 3.693, -4.891], [3.176, 3.678, -4.891], [0.019, 3.669, -4.898], [-3.188, 3.682, -2.917], [3.188, 3.682, -2.917], [0.0, 3.682, -2.917], [-1.594, 2.761, -2.277], [0.0, 0.0, -2.277], [1.594, 2.761, -2.277], [-1.594, 2.761, -0.32], [0.0, 0.0, -0.32], [1.594, 2.761, -0.32], [-3.188, 3.682, 0.32], [3.188, 3.682, 0.32], [0.0, 3.682, 0.32], [-3.188, 3.682, 2.277], [3.188, 3.682, 2.277], [0.0, 3.682, 2.277], [-1.594, 2.761, 2.917], [0.0, 0.0, 2.917], [1.594, 2.761, 2.917], [-1.589, 2.767, 4.855], [0.001, -0.001, 4.855], [1.592, 2.767, 4.859], [-3.188, 3.682, 5.508], [3.191, 3.686, 5.508], [-0.002, 3.686, 5.536], [-3.186, 3.679, 7.431], [-1.586, 0.928, 7.432], [-0.006, 3.691, 7.478], [1.614, 2.754, 8.091], [-1.613, 2.751, 8.134], [0.003, 0.028, 8.134], [1.62, 2.752, 10.003], [-1.65, 2.746, 10.07], [-0.01, 0.066, 10.071], [0.004, 3.685, 10.5], [-1.6, 0.926, 10.799], [1.592, 0.931, 10.798], [0.018, 3.68, 11.916], [2.982, 3.321, 12.227], [1.808, 1.283, 12.227], [-1.204, 4.381, 13.369], [1.218, 2.98, 13.38], [-3.561, 3.03, 14.454], [-1.22, 1.564, 14.455], [4.073, 2.412, 15.307], [-1.649, 3.548, 15.306], [1.649, 3.813, 15.312], [0.708, 2.184, 15.313], [0.736, 4.956, 16.419], [3.123, 3.566, 16.42], [-0.737, 2.404, 16.421], [1.661, 1.033, 16.419], [1.192, 2.994, 17.275], [-1.196, 4.37, 17.274], [-1.182, 1.6, 18.521], [-3.574, 2.983, 18.517], [1.672, 3.79, 19.359], [4.06, 2.406, 19.356], [0.741, 2.178, 19.358], [-1.651, 3.555, 19.361]]}, "structure_relaxed_in_r2scan": {"lattice_angstrom": [[4.783, 2.761, 0.0], [-4.783, 2.761, 0.0], [-0.33, -2.561, 34.422]], "species": ["B", "B", "B", "B", "Os", "Os", "Os", "Os", "B", "B", "B", "B", "N", "N", "Ga", "Ga", "N", "Ga", "N", "N", "Ga", "Ga", "Ga", "N", "N", "N", "Ga", "Ga", "Ga", "N", "N", "N", "Ga", "Ga", "Ga", "N", "N", "N", "Ga", "Ga", "Ga", "N", "N", "N", "Ga", "Ga", "Ga", "N", "N", "N", "Ga", "Ga", "Ga", "N", "N", "N", "Ga", "Ga", "Ga", "N", "N", "N", "B", "B", "B", "Os", "Os", "Os", "Os", "B", "B", "B", "B", "B", "B", "B", "B", "Os", "Os", "Os", "Os", "B", "B", "B", "B"], "cartesian_positions_angstrom": [[-1.323, 3.377, -13.798], [1.057, 1.997, -13.821], [-0.402, 4.971, -13.798], [1.99, 3.61, -13.82], [-0.876, 1.415, -12.986], [-3.262, 2.812, -12.986], [1.478, 2.828, -11.828], [-0.779, 4.133, -11.73], [-2.695, 3.756, -10.896], [3.367, 3.216, -10.894], [-0.481, 2.229, -10.809], [1.018, 4.824, -10.809], [-0.988, 1.316, -9.861], [-3.228, 2.959, -9.86], [-3.226, 3.61, -8.099], [-1.551, 0.99, -8.099], [1.598, 2.759, -7.596], [-0.035, 3.702, -8.097], [-0.029, -0.022, -7.404], [-1.589, 2.798, -7.404], [-1.589, 2.772, -5.48], [-0.007, -0.01, -5.48], [1.596, 2.76, -5.561], [-3.193, 3.695, -4.874], [3.175, 3.679, -4.874], [0.018, 3.672, -4.863], [-3.188, 3.682, -2.917], [3.188, 3.682, -2.917], [0.0, 3.682, -2.917], [-1.594, 2.761, -2.277], [0.0, 0.0, -2.277], [1.594, 2.761, -2.277], [-1.594, 2.761, -0.32], [0.0, 0.0, -0.32], [1.594, 2.761, -0.32], [-3.188, 3.682, 0.32], [3.188, 3.682, 0.32], [0.0, 3.682, 0.32], [-3.188, 3.682, 2.277], [3.188, 3.682, 2.277], [0.0, 3.682, 2.277], [-1.594, 2.761, 2.917], [0.0, 0.0, 2.917], [1.594, 2.761, 2.917], [-1.59, 2.762, 4.867], [0.0, -0.006, 4.867], [1.59, 2.762, 4.875], [-3.188, 3.676, 5.498], [3.192, 3.682, 5.498], [-0.004, 3.683, 5.527], [-3.186, 3.667, 7.444], [-1.582, 0.923, 7.444], [-0.012, 3.687, 7.493], [1.61, 2.75, 8.054], [-1.612, 2.743, 8.124], [0.005, 0.021, 8.124], [1.597, 2.756, 9.983], [-1.655, 2.739, 10.098], [-0.012, 0.059, 10.097], [-0.005, 3.681, 10.489], [-1.622, 0.901, 10.766], [1.594, 0.95, 10.77], [0.006, 3.677, 11.94], [2.903, 3.194, 12.187], [1.862, 1.407, 12.195], [-1.188, 4.375, 13.412], [1.188, 2.993, 13.423], [-3.554, 3.074, 14.574], [-1.229, 1.544, 14.582], [4.068, 2.38, 15.414], [-1.624, 3.575, 15.412], [1.622, 3.8, 15.416], [0.714, 2.232, 15.419], [0.741, 4.972, 16.517], [3.114, 3.559, 16.527], [-0.744, 2.404, 16.519], [1.669, 1.056, 16.524], [1.191, 3.002, 17.409], [-1.192, 4.374, 17.409], [-1.195, 1.61, 18.637], [-3.588, 3.007, 18.629], [1.661, 3.808, 19.479], [4.048, 2.418, 19.473], [0.729, 2.201, 19.474], [-1.662, 3.569, 19.48]]}}, {"contact_face": "(011)", "contact_strains_percent": [2.7, -4.0], "area_angstrom2": 35.2, "formula": "B30Ga36N36Os16", "electron_barrier_eV": 0.94, "hole_barrier_eV": 2.22, "interface_energy_J_per_m2": 2.23, "rough_electron_barrier_at_the_opposite_face_eV": 0.41, "k_mesh": [6, 4, 1], "largest_force_eV_per_angstrom": 0.077, "relaxation_settled": true, "thickest_mixed_layer_angstrom": 0.0, "contact_atoms": 46, "contact_atoms_over_3.6_angstrom_from_the_semiconductors": 28, "structure_from_the_learned_potential": {"lattice_angstrom": [[4.783, 2.761, 0.0], [-3.188, 5.523, 0.0], [-1.143, -0.63, 35.626]], "species": ["B", "B", "B", "B", "B", "B", "B", "B", "Os", "Os", "Os", "Os", "B", "B", "B", "Ga", "Ga", "Ga", "N", "Ga", "N", "N", "N", "Ga", "Ga", "Ga", "Ga", "N", "N", "N", "N", "Ga", "Ga", "Ga", "Ga", "N", "N", "N", "N", "Ga", "Ga", "Ga", "Ga", "N", "N", "N", "N", "Ga", "Ga", "Ga", "Ga", "N", "N", "N", "N", "Ga", "Ga", "Ga", "Ga", "N", "N", "N", "N", "Ga", "Ga", "Ga", "Ga", "N", "N", "N", "N", "Ga", "Ga", "Ga", "Ga", "N", "N", "N", "N", "Ga", "Ga", "Ga", "Ga", "N", "N", "N", "N", "B", "B", "B", "Os", "Os", "Os", "Os", "B", "B", "B", "B", "B", "B", "B", "B", "Os", "Os", "Os", "Os", "B", "B", "B", "B", "B", "B", "B", "B", "Os", "Os", "Os", "Os"], "cartesian_positions_angstrom": [[-0.512, 1.588, -15.657], [1.866, 2.957, -15.653], [1.744, 5.912, -15.086], [-0.645, 4.532, -15.06], [-1.223, 2.78, -14.531], [1.158, 4.166, -14.538], [1.019, 7.12, -13.838], [-1.371, 5.785, -13.823], [-0.226, 0.935, -13.477], [2.183, 2.394, -13.424], [2.071, 5.37, -13.041], [-0.352, 4.05, -13.023], [0.027, 6.12, -12.761], [-2.364, 4.718, -12.77], [3.076, 3.728, -11.863], [1.42, 2.576, -10.946], [-3.06, 5.476, -10.765], [0.058, 5.536, -10.639], [3.208, 3.657, -10.286], [3.132, 5.662, -10.662], [0.03, 3.654, -10.064], [-1.568, 6.425, -10.013], [1.576, 6.486, -9.913], [1.598, 0.918, -8.081], [0.016, 3.669, -8.086], [1.584, 6.456, -8.004], [3.182, 3.667, -8.127], [-1.586, 2.737, -7.494], [1.614, 2.762, -7.485], [-0.012, 5.502, -7.446], [-3.204, 5.55, -7.464], [-1.589, 2.751, -5.507], [-0.005, 5.515, -5.489], [-0.005, 0.011, -5.494], [1.602, 2.763, -5.505], [1.598, 6.443, -4.891], [-1.596, 6.446, -4.88], [3.185, 3.682, -4.875], [0.001, 3.671, -4.882], [1.594, 6.443, -2.917], [-1.594, 6.443, -2.917], [3.188, 3.682, -2.917], [0.0, 3.682, -2.917], [-1.594, 2.761, -2.277], [0.0, 5.522, -2.277], [0.0, 0.0, -2.277], [1.594, 2.761, -2.277], [-1.594, 2.761, -0.32], [0.0, 5.522, -0.32], [0.0, 0.0, -0.32], [1.594, 2.761, -0.32], [1.594, 6.443, 0.32], [-1.594, 6.443, 0.32], [3.188, 3.682, 0.32], [0.0, 3.682, 0.32], [1.594, 6.443, 2.277], [-1.594, 6.443, 2.277], [3.188, 3.682, 2.277], [0.0, 3.682, 2.277], [-1.594, 2.761, 2.917], [0.0, 5.522, 2.917], [0.0, 0.0, 2.917], [1.594, 2.761, 2.917], [-1.596, 2.766, 4.864], [0.002, 5.526, 4.866], [0.0, 0.007, 4.865], [1.598, 2.76, 4.86], [1.594, 6.451, 5.514], [-1.593, 6.444, 5.518], [3.184, 3.686, 5.511], [0.005, 3.679, 5.501], [0.014, 3.664, 7.438], [1.595, 6.463, 7.459], [3.174, 3.694, 7.456], [-1.594, 6.446, 7.465], [0.006, 5.503, 8.08], [-1.593, 2.779, 8.089], [4.767, 2.788, 8.113], [1.601, 2.752, 8.136], [0.04, 5.419, 10.003], [-1.548, 2.785, 10.034], [4.708, 2.846, 10.062], [1.631, 2.781, 10.114], [1.571, 6.481, 10.567], [-1.55, 6.383, 10.66], [3.136, 3.774, 10.761], [0.024, 3.637, 10.763], [1.52, 6.48, 12.001], [-1.358, 6.068, 12.055], [-0.197, 1.185, 12.868], [0.164, 3.269, 12.914], [2.592, 4.57, 12.967], [-2.379, 4.94, 13.535], [0.096, 6.212, 13.57], [1.308, 1.624, 13.728], [3.519, 2.81, 13.735], [-1.296, 3.069, 14.43], [1.089, 4.416, 14.455], [0.497, 2.74, 14.984], [2.867, 4.088, 14.993], [0.399, 5.642, 15.669], [-1.98, 4.274, 15.627], [-1.619, 6.434, 15.96], [0.772, 7.788, 15.947], [1.392, 3.912, 16.58], [-0.991, 2.523, 16.555], [-0.642, 4.679, 16.859], [1.767, 6.06, 16.857], [2.464, 2.096, 17.541], [0.075, 0.718, 17.528], [-1.329, 5.915, 18.053], [1.057, 7.294, 18.052], [1.753, 3.312, 18.729], [-0.634, 1.925, 18.72], [-0.278, 4.051, 19.001], [2.119, 5.438, 19.005], [-0.434, 7.138, 19.646], [-2.813, 5.735, 19.625]]}, "structure_relaxed_in_r2scan": {"lattice_angstrom": [[4.783, 2.761, 0.0], [-3.188, 5.523, 0.0], [-1.165, -0.744, 35.694]], "species": ["B", "B", "B", "B", "B", "B", "B", "B", "Os", "Os", "Os", "Os", "B", "B", "B", "Ga", "Ga", "Ga", "N", "Ga", "N", "N", "N", "Ga", "Ga", "Ga", "Ga", "N", "N", "N", "N", "Ga", "Ga", "Ga", "Ga", "N", "N", "N", "N", "Ga", "Ga", "Ga", "Ga", "N", "N", "N", "N", "Ga", "Ga", "Ga", "Ga", "N", "N", "N", "N", "Ga", "Ga", "Ga", "Ga", "N", "N", "N", "N", "Ga", "Ga", "Ga", "Ga", "N", "N", "N", "N", "Ga", "Ga", "Ga", "Ga", "N", "N", "N", "N", "Ga", "Ga", "Ga", "Ga", "N", "N", "N", "N", "B", "B", "B", "Os", "Os", "Os", "Os", "B", "B", "B", "B", "B", "B", "B", "B", "Os", "Os", "Os", "Os", "B", "B", "B", "B", "B", "B", "B", "B", "Os", "Os", "Os", "Os"], "cartesian_positions_angstrom": [[-0.444, 1.604, -15.734], [1.946, 2.984, -15.71], [1.814, 5.932, -15.151], [-0.548, 4.566, -15.12], [-1.117, 2.837, -14.616], [1.248, 4.192, -14.617], [1.097, 7.136, -13.854], [-1.283, 5.851, -13.846], [-0.131, 0.958, -13.625], [2.236, 2.475, -13.35], [2.235, 5.338, -13.105], [-0.275, 4.119, -13.11], [0.083, 6.159, -12.725], [-2.276, 4.76, -12.801], [3.078, 3.752, -11.84], [1.399, 2.561, -10.925], [-3.046, 5.427, -10.778], [0.009, 5.534, -10.68], [3.227, 3.619, -10.28], [3.107, 5.658, -10.705], [-0.0, 3.645, -10.055], [-1.604, 6.413, -9.984], [1.552, 6.454, -9.923], [1.578, 0.915, -8.076], [-0.0, 3.666, -8.107], [1.567, 6.449, -8.026], [3.176, 3.667, -8.166], [-1.601, 2.732, -7.487], [1.605, 2.766, -7.481], [-0.026, 5.498, -7.44], [-3.223, 5.542, -7.454], [-1.598, 2.746, -5.517], [-0.015, 5.51, -5.495], [-0.018, 0.006, -5.499], [1.594, 2.763, -5.515], [1.59, 6.439, -4.883], [-1.604, 6.444, -4.876], [3.176, 3.68, -4.865], [-0.007, 3.668, -4.876], [1.594, 6.443, -2.917], [-1.594, 6.443, -2.917], [3.188, 3.682, -2.917], [0.0, 3.682, -2.917], [-1.594, 2.761, -2.277], [0.0, 5.522, -2.277], [0.0, 0.0, -2.277], [1.594, 2.761, -2.277], [-1.594, 2.761, -0.32], [0.0, 5.522, -0.32], [0.0, 0.0, -0.32], [1.594, 2.761, -0.32], [1.594, 6.443, 0.32], [-1.594, 6.443, 0.32], [3.188, 3.682, 0.32], [0.0, 3.682, 0.32], [1.594, 6.443, 2.277], [-1.594, 6.443, 2.277], [3.188, 3.682, 2.277], [0.0, 3.682, 2.277], [-1.594, 2.761, 2.917], [0.0, 5.522, 2.917], [0.0, 0.0, 2.917], [1.594, 2.761, 2.917], [-1.603, 2.773, 4.872], [-0.006, 5.532, 4.873], [-0.008, 0.013, 4.871], [1.59, 2.767, 4.869], [1.586, 6.46, 5.508], [-1.601, 6.451, 5.512], [3.179, 3.694, 5.507], [-0.002, 3.689, 5.499], [0.003, 3.684, 7.449], [1.584, 6.478, 7.462], [3.163, 3.711, 7.463], [-1.604, 6.462, 7.469], [-0.005, 5.527, 8.078], [-1.606, 2.798, 8.082], [4.758, 2.8, 8.111], [1.59, 2.77, 8.12], [0.019, 5.454, 10.015], [-1.568, 2.811, 10.043], [4.695, 2.866, 10.061], [1.605, 2.806, 10.11], [1.557, 6.507, 10.606], [-1.57, 6.415, 10.664], [3.121, 3.793, 10.731], [0.006, 3.667, 10.731], [1.5, 6.493, 12.042], [-1.397, 6.164, 12.087], [-0.141, 1.179, 12.85], [0.107, 3.35, 12.935], [2.62, 4.459, 12.972], [-2.349, 4.964, 13.598], [0.121, 6.165, 13.567], [1.37, 1.641, 13.685], [3.55, 2.762, 13.662], [-1.318, 3.039, 14.442], [1.13, 4.386, 14.493], [0.505, 2.724, 14.972], [2.893, 4.034, 14.996], [0.44, 5.591, 15.682], [-1.951, 4.214, 15.648], [-1.59, 6.398, 15.957], [0.806, 7.734, 15.936], [1.413, 3.883, 16.607], [-0.966, 2.475, 16.567], [-0.616, 4.636, 16.857], [1.799, 6.012, 16.862], [2.5, 2.034, 17.544], [0.113, 0.659, 17.532], [-1.299, 5.848, 18.047], [1.098, 7.234, 18.048], [1.807, 3.223, 18.735], [-0.579, 1.848, 18.72], [-0.223, 3.97, 18.989], [2.171, 5.36, 18.993], [-0.378, 7.031, 19.633], [-2.768, 5.654, 19.64]]}}, {"contact_face": "(010)", "contact_strains_percent": [-2.2, -4.0], "area_angstrom2": 44.0, "formula": "B47Ga45N45Os20", "electron_barrier_eV": 0.43, "hole_barrier_eV": 2.72, "interface_energy_J_per_m2": 2.32, "rough_electron_barrier_at_the_opposite_face_eV": 0.09, "k_mesh": [6, 4, 1], "largest_force_eV_per_angstrom": 0.092, "relaxation_settled": true, "thickest_mixed_layer_angstrom": 0.0, "contact_atoms": 67, "contact_atoms_over_3.6_angstrom_from_the_semiconductors": 44, "structure_from_the_learned_potential": {"lattice_angstrom": [[4.783, 2.761, 0.0], [-6.377, 5.523, 0.0], [4.35, -1.652, 36.761]], "species": ["B", "B", "B", "B", "B", "B", "B", "B", "Os", "Os", "Os", "Os", "B", "B", "B", "B", "B", "B", "Ga", "Ga", "Ga", "N", "N", "N", "N", "N", "Ga", "Ga", "Ga", "Ga", "Ga", "N", "N", "N", "N", "Ga", "Ga", "N", "Ga", "Ga", "Ga", "Ga", "Ga", "N", "N", "N", "N", "N", "Ga", "Ga", "Ga", "Ga", "Ga", "N", "N", "N", "N", "N", "Ga", "Ga", "Ga", "Ga", "Ga", "N", "N", "N", "N", "N", "Ga", "Ga", "Ga", "Ga", "Ga", "N", "N", "N", "N", "N", "Ga", "Ga", "Ga", "Ga", "Ga", "N", "N", "N", "N", "N", "Ga", "Ga", "Ga", "Ga", "Ga", "N", "N", "N", "N", "N", "Ga", "Ga", "Ga", "Ga", "Ga", "N", "N", "N", "N", "N", "B", "B", "B", "B", "B", "B", "B", "B", "B", "Os", "Os", "Os", "Os", "B", "B", "B", "B", "B", "B", "B", "B", "Os", "Os", "Os", "Os", "B", "B", "B", "B", "B", "B", "B", "B", "Os", "Os", "Os", "Os", "B", "B", "B", "B", "B", "B", "B", "B", "Os", "Os", "Os", "Os"], "cartesian_positions_angstrom": [[-1.83, 6.462, -14.882], [2.581, 4.401, -14.908], [-4.211, 5.067, -14.819], [0.178, 3.037, -14.854], [-1.575, 3.304, -14.346], [-5.956, 5.31, -14.324], [-3.553, 6.711, -14.315], [0.838, 4.668, -14.338], [-0.596, 1.588, -13.52], [-2.63, 5.015, -13.347], [-0.212, 6.366, -13.397], [1.821, 2.97, -13.441], [-3.226, 7.032, -12.627], [-1.548, 8.013, -12.633], [-1.815, 3.052, -12.638], [1.171, 4.793, -12.609], [-1.758, 6.556, -11.868], [-3.188, 3.493, -11.816], [1.669, 2.799, -10.909], [0.027, 0.205, -10.635], [-1.401, 2.662, -10.651], [-1.603, 6.41, -10.221], [-3.222, 3.686, -10.189], [3.17, 3.668, -9.98], [1.604, 1.013, -9.982], [0.082, 3.621, -9.979], [-3.361, 5.563, -10.736], [-0.045, 5.348, -10.685], [3.168, 3.668, -8.05], [1.596, 0.948, -8.05], [0.024, 3.658, -8.045], [-3.179, 5.513, -7.509], [-0.002, 5.53, -7.515], [-1.603, 2.765, -7.476], [4.786, 2.747, -7.483], [-3.184, 3.675, -8.093], [-1.598, 6.445, -8.095], [1.597, 2.759, -7.403], [-3.184, 5.518, -5.506], [-1.597, 2.764, -5.496], [-0.001, 5.526, -5.509], [0.002, -0.005, -5.499], [1.597, 2.761, -5.461], [-4.778, 6.432, -4.884], [-3.194, 3.681, -4.892], [-1.595, 6.438, -4.892], [3.198, 3.685, -4.879], [-0.005, 3.688, -4.884], [-4.783, 6.443, -2.917], [-3.188, 3.682, -2.917], [-1.594, 6.443, -2.917], [3.188, 3.682, -2.917], [0.0, 3.682, -2.917], [-3.188, 5.522, -2.277], [-1.594, 2.761, -2.277], [0.0, 5.522, -2.277], [0.0, 0.0, -2.277], [1.594, 2.761, -2.277], [-3.188, 5.522, -0.32], [-1.594, 2.761, -0.32], [0.0, 5.522, -0.32], [0.0, 0.0, -0.32], [1.594, 2.761, -0.32], [-4.783, 6.443, 0.32], [-3.188, 3.682, 0.32], [-1.594, 6.443, 0.32], [3.188, 3.682, 0.32], [0.0, 3.682, 0.32], [-4.783, 6.443, 2.277], [-3.188, 3.682, 2.277], [-1.594, 6.443, 2.277], [3.188, 3.682, 2.277], [0.0, 3.682, 2.277], [-3.188, 5.522, 2.917], [-1.594, 2.761, 2.917], [0.0, 5.522, 2.917], [0.0, 0.0, 2.917], [1.594, 2.761, 2.917], [-3.187, 5.518, 4.861], [-1.596, 2.772, 4.86], [0.007, 5.521, 4.86], [0.002, 0.004, 4.857], [1.59, 2.768, 4.861], [-4.778, 6.448, 5.503], [-3.19, 3.678, 5.537], [-1.589, 6.44, 5.498], [3.187, 3.691, 5.498], [-0.006, 3.686, 5.534], [3.185, 3.702, 7.425], [-1.582, 6.434, 7.424], [1.607, 0.933, 7.435], [-0.017, 3.692, 7.48], [-3.193, 3.668, 7.486], [-1.598, 8.284, 8.038], [1.6, 2.779, 8.091], [-3.174, 5.527, 8.092], [-1.599, 2.75, 8.17], [-0.018, 5.527, 8.173], [-1.595, 8.28, 9.94], [1.626, 2.807, 10.013], [-3.138, 5.547, 10.015], [-1.585, 2.736, 10.134], [-0.029, 5.539, 10.141], [1.587, 0.924, 10.539], [-3.208, 3.74, 10.715], [0.037, 3.642, 10.744], [3.23, 3.629, 10.768], [-1.622, 6.511, 10.783], [1.58, 0.947, 11.995], [-3.186, 3.718, 12.222], [3.448, 3.24, 12.225], [-1.85, 6.893, 12.254], [0.042, 3.652, 12.278], [2.812, 1.647, 12.898], [0.368, 0.235, 12.911], [-1.597, 3.698, 13.0], [0.837, 5.092, 13.001], [1.782, 3.384, 13.856], [-0.602, 2.004, 13.857], [-0.201, 6.817, 13.855], [-2.586, 5.437, 13.857], [-3.567, 7.138, 14.697], [-5.972, 5.75, 14.701], [-1.583, 3.686, 14.749], [0.81, 5.07, 14.749], [-4.22, 5.495, 15.244], [-2.224, 2.042, 15.264], [-1.846, 6.905, 15.26], [0.148, 3.454, 15.279], [-0.827, 5.142, 16.164], [3.566, 3.052, 16.179], [-3.206, 3.741, 16.191], [1.172, 1.677, 16.146], [0.143, 3.453, 17.115], [-1.848, 6.905, 17.12], [-2.244, 2.065, 17.121], [-4.239, 5.524, 17.106], [0.78, 5.105, 17.657], [0.391, 0.279, 17.646], [-1.602, 3.73, 17.656], [2.772, 1.653, 17.646], [1.75, 3.422, 18.58], [-0.24, 6.877, 18.58], [-0.641, 2.043, 18.579], [-2.629, 5.497, 18.578], [0.773, 5.098, 19.505], [0.378, 0.274, 19.503], [-1.606, 3.725, 19.507], [2.787, 1.662, 19.501], [0.139, 3.454, 20.052], [-1.846, 6.897, 20.047], [-2.256, 2.069, 20.031], [-4.24, 5.526, 20.02], [-0.826, 5.119, 21.011], [3.564, 3.077, 20.976], [-3.22, 3.742, 20.968], [1.176, 1.689, 20.956]]}, "structure_relaxed_in_r2scan": {"lattice_angstrom": [[4.783, 2.761, 0.0], [-6.377, 5.523, 0.0], [4.334, -1.645, 36.714]], "species": ["B", "B", "B", "B", "B", "B", "B", "B", "Os", "Os", "Os", "Os", "B", "B", "B", "B", "B", "B", "Ga", "Ga", "Ga", "N", "N", "N", "N", "N", "Ga", "Ga", "Ga", "Ga", "Ga", "N", "N", "N", "N", "Ga", "Ga", "N", "Ga", "Ga", "Ga", "Ga", "Ga", "N", "N", "N", "N", "N", "Ga", "Ga", "Ga", "Ga", "Ga", "N", "N", "N", "N", "N", "Ga", "Ga", "Ga", "Ga", "Ga", "N", "N", "N", "N", "N", "Ga", "Ga", "Ga", "Ga", "Ga", "N", "N", "N", "N", "N", "Ga", "Ga", "Ga", "Ga", "Ga", "N", "N", "N", "N", "N", "Ga", "Ga", "Ga", "Ga", "Ga", "N", "N", "N", "N", "N", "Ga", "Ga", "Ga", "Ga", "Ga", "N", "N", "N", "N", "N", "B", "B", "B", "B", "B", "B", "B", "B", "B", "Os", "Os", "Os", "Os", "B", "B", "B", "B", "B", "B", "B", "B", "Os", "Os", "Os", "Os", "B", "B", "B", "B", "B", "B", "B", "B", "Os", "Os", "Os", "Os", "B", "B", "B", "B", "B", "B", "B", "B", "Os", "Os", "Os", "Os"], "cartesian_positions_angstrom": [[-1.835, 6.477, -14.883], [2.566, 4.436, -14.93], [-4.219, 5.101, -14.8], [0.167, 3.088, -14.86], [-1.569, 3.354, -14.344], [-5.957, 5.332, -14.312], [-3.546, 6.752, -14.305], [0.823, 4.703, -14.359], [-0.609, 1.593, -13.609], [-2.666, 5.017, -13.34], [-0.24, 6.38, -13.393], [1.788, 3.033, -13.471], [-3.28, 7.112, -12.601], [-1.616, 8.05, -12.622], [-1.887, 2.981, -12.644], [1.176, 4.857, -12.644], [-1.802, 6.557, -11.95], [-3.183, 3.539, -11.805], [1.707, 2.788, -10.91], [0.046, 0.199, -10.654], [-1.35, 2.65, -10.72], [-1.623, 6.402, -10.177], [-3.266, 3.707, -10.172], [3.19, 3.683, -9.967], [1.592, 1.023, -9.943], [0.096, 3.634, -9.991], [-3.379, 5.59, -10.753], [-0.082, 5.358, -10.738], [3.173, 3.673, -8.062], [1.597, 0.943, -8.044], [0.027, 3.663, -8.074], [-3.173, 5.504, -7.495], [0.002, 5.533, -7.506], [-1.601, 2.771, -7.467], [4.783, 2.742, -7.459], [-3.182, 3.671, -8.156], [-1.6, 6.442, -8.14], [1.597, 2.764, -7.393], [-3.179, 5.512, -5.522], [-1.599, 2.766, -5.51], [0.0, 5.528, -5.529], [0.0, -0.012, -5.504], [1.596, 2.762, -5.469], [-4.776, 6.43, -4.872], [-3.194, 3.679, -4.876], [-1.594, 6.434, -4.876], [3.198, 3.687, -4.865], [-0.006, 3.691, -4.872], [-4.783, 6.443, -2.917], [-3.188, 3.682, -2.917], [-1.594, 6.443, -2.917], [3.188, 3.682, -2.917], [0.0, 3.682, -2.917], [-3.188, 5.522, -2.277], [-1.594, 2.761, -2.277], [0.0, 5.522, -2.277], [0.0, 0.0, -2.277], [1.594, 2.761, -2.277], [-3.188, 5.522, -0.32], [-1.594, 2.761, -0.32], [0.0, 5.522, -0.32], [0.0, 0.0, -0.32], [1.594, 2.761, -0.32], [-4.783, 6.443, 0.32], [-3.188, 3.682, 0.32], [-1.594, 6.443, 0.32], [3.188, 3.682, 0.32], [0.0, 3.682, 0.32], [-4.783, 6.443, 2.277], [-3.188, 3.682, 2.277], [-1.594, 6.443, 2.277], [3.188, 3.682, 2.277], [0.0, 3.682, 2.277], [-3.188, 5.522, 2.917], [-1.594, 2.761, 2.917], [0.0, 5.522, 2.917], [0.0, 0.0, 2.917], [1.594, 2.761, 2.917], [-3.184, 5.51, 4.872], [-1.593, 2.763, 4.873], [0.009, 5.513, 4.871], [0.004, -0.003, 4.868], [1.591, 2.762, 4.872], [-4.775, 6.441, 5.491], [-3.187, 3.67, 5.529], [-1.585, 6.434, 5.488], [3.19, 3.683, 5.492], [-0.003, 3.678, 5.528], [3.188, 3.689, 7.438], [-1.573, 6.423, 7.431], [1.614, 0.922, 7.438], [-0.012, 3.677, 7.498], [-3.188, 3.654, 7.5], [-1.588, 8.274, 8.02], [1.607, 2.761, 8.08], [-3.167, 5.518, 8.065], [-1.593, 2.736, 8.161], [-0.013, 5.515, 8.162], [-1.588, 8.27, 9.94], [1.633, 2.769, 10.027], [-3.131, 5.534, 10.005], [-1.59, 2.721, 10.159], [-0.028, 5.518, 10.165], [1.605, 0.888, 10.528], [-3.205, 3.732, 10.675], [0.048, 3.62, 10.712], [3.236, 3.608, 10.741], [-1.625, 6.508, 10.764], [1.615, 0.87, 11.986], [-3.179, 3.704, 12.204], [3.442, 3.238, 12.234], [-1.87, 6.915, 12.251], [0.033, 3.678, 12.262], [2.786, 1.667, 12.861], [0.347, 0.263, 12.874], [-1.594, 3.733, 12.946], [0.791, 5.104, 12.947], [1.781, 3.402, 13.858], [-0.626, 2.025, 13.846], [-0.214, 6.854, 13.832], [-2.633, 5.456, 13.829], [-3.589, 7.167, 14.656], [-6.0, 5.778, 14.661], [-1.586, 3.729, 14.696], [0.782, 5.093, 14.698], [-4.25, 5.534, 15.204], [-2.251, 2.09, 15.22], [-1.87, 6.935, 15.226], [0.126, 3.491, 15.246], [-0.842, 5.179, 16.144], [3.531, 3.098, 16.15], [-3.228, 3.79, 16.151], [1.154, 1.702, 16.113], [0.122, 3.489, 17.072], [-1.874, 6.943, 17.075], [-2.27, 2.108, 17.075], [-4.267, 5.557, 17.069], [0.764, 5.128, 17.619], [0.378, 0.291, 17.614], [-1.615, 3.755, 17.617], [2.759, 1.67, 17.606], [1.731, 3.443, 18.529], [-0.263, 6.894, 18.546], [-0.667, 2.069, 18.524], [-2.652, 5.514, 18.53], [0.767, 5.112, 19.451], [0.371, 0.31, 19.445], [-1.61, 3.75, 19.45], [2.777, 1.69, 19.443], [0.114, 3.499, 20.02], [-1.864, 6.936, 20.0], [-2.271, 2.094, 19.99], [-4.259, 5.56, 19.975], [-0.835, 5.16, 20.971], [3.563, 3.115, 20.898], [-3.221, 3.788, 20.878], [1.176, 1.747, 20.876]]}}], "notes_on_the_results": {"notes": ["at electron barriers under 0.29 eV the Fermi level is inside r²SCAN's own conduction band, whose electrons may hold the barrier up", "the search could add or remove atoms at the chemical potentials given, as if from a reservoir, and the interface energy includes what that gained; had the two crystals been their only source, with pure elements left over, the same cells would give 2.36 J/m², or less if those elements reacted in turn"]}, "run_times": ["structure search with the learned potential PET-MAD, 3 runs (85 to 157 atoms): 599 to 1,469 s each on 16 vCPUs (AMD EPYC).", "r²SCAN relaxation in our DFT code, 3 runs (85 to 157 atoms): 100 to 251 s each on 16 vCPUs (Intel Xeon).", "r²SCAN single point in our DFT code (85 atoms): 285 s on 16 vCPUs (Intel Xeon).", "r²SCAN single point in our DFT code, 2 runs (118 to 157 atoms): 128 to 300 s each on 16 vCPUs (Intel Xeon)."]}